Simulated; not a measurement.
{"formula": "PbYCuSe3", "space_group": "Cmcm", "property": "effective masses", "method": {"name": "r²SCAN without spin–orbit coupling or phonons, as the bare bands' conductivity masses, averaged over each edge's carriers at 300 K", "program": "The DFT code and BoltzTraP2 26.3.1", "known_error": "Without spin–orbit coupling, masses in compounds of Tl, Pb, Bi, Po or At can be far off, and in our tests on two lead chalcogenides were about four times the measured ones or more."}, "notes": ["A carrier's mass is the harmonic mean over directions.", "The distance to the next band is the least at one k-point, among the states within 0.1 eV of the edge.", "Spin–orbit coupling on its heavy atoms can change the masses markedly.", "Coordinates of k are in the reciprocal axes of the conventional cell.", "The remaining notes are on the crystal's structure and ground state.", "r²SCAN puts Cu's and Ag's filled d levels too high, so such a compound's gap is typically 0.6 to 1.1 eV too narrow, and can close.", "With spin–orbit coupling a gap in r²SCAN is usually too narrow, so it needn't be nearer the real one than the gap without."], "caution": "Some of these results are doubtful; see the notes after them.", "structure": {"cell": {"a": 4.054, "b": 13.547, "c": 10.615}, "sites": [["Pb", "4c", 0, 0.2425, 0.25], ["Y", "4a", 0, 0, 0], ["Cu", "4c", 0, 0.5301, 0.25], ["Se", "4c", 0, 0.9211, 0.25], ["Se", "8f", 0, 0.3603, 0.5674]], "relaxed_in": "r²SCAN", "starting_structure": "a calculated one, made by putting other elements into a structure from the Materials Project or the Crystallography Open Database and relaxing it with the learned potential PET-OMat"}, "values": {"electron_mass_mₑ": 0.59, "electron_masses_by_direction_mₑ": {"along b": 0.46, "along a": 0.46, "along c": 1.4}, "electron_density_of_states_mass_mₑ": 2.3, "effective_density_of_conduction_states_at_300_K_per_cm3": 8.7e+19, "conduction_bottom_at": "zone-boundary point k = (0.5, 0.5, 0)", "distance_to_the_next_conduction_band_eV": 0.19, "hole_mass_mₑ": 1.0, "hole_masses_by_direction_mₑ": {"along a": 0.56, "along b": 1.9, "along c": 1.9}, "hole_density_of_states_mass_mₑ": 1.5, "effective_density_of_valence_states_at_300_K_per_cm3": 4.8e+19, "valence_top_at": "zone-boundary point k = (0, 1, 0)", "distance_to_the_next_valence_band_eV": 0.01}, "ground_state": {"method": "r²SCAN", "program": "dft", "energy_above_hull_meV_per_atom": 0, "magnetic_order": "none"}, "notes_on_the_results": {"notes": ["HSE06 puts the conduction bottom near k = (0.44, 0.67, 0), so the electrons' masses may differ from these.", "HSE06 puts the valence top at Γ, so the holes' masses may differ from these."]}, "run_times": {"this_property": ["r²SCAN single point with band energies (12 atoms, 48 k-points, bands at 48 k-points): 34 s on 4 vCPUs (Intel Xeon).", "r²SCAN single point with band energies, 5 runs (12 atoms, 48 k-points): from 13 s (bands at 320 k-points) to 26 s (bands at 259 k-points) on 16 vCPUs, summing to 88 s.", "BoltzTraP2, band interpolation and Boltzmann transport (12 atoms, 6 bands, 788 irreducible k-points): 23 s on 4 vCPUs (AMD EPYC).", "Together these used 27 vCPU-minutes."]}}